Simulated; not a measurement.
{"material": "amorphous SiO₂/largely crystalline HfO₂ with an oxide layer of 50% Ga and 50% Lu", "family": "dipole layers between amorphous silica and largely crystalline hafnia", "design": {"dopant": "Ga", "codopant": "Lu", "share": 50}, "added_cations_1e14_per_cm2": {"Ga": 3.63, "Lu": 3.63}, "method": "Learned potentials made this structure. NEP89 quenched the two films, and PET-MAD relaxed them, and then, with every mass set to 25 u, melted the middle of the stack at 5000 K, held it at 3200 K for 4.5 ps, cooled it to 1400 K in 9 ps and then to 100 K, and relaxed it. r²SCAN at 500 eV (PAW, Γ point, dipole correction) then relaxed it for up to 12 steps, towards 0.12 eV/Å. Atoms tagged 0 stayed where the potentials put them, and those tagged 2 moved as one body. The undoped stacks' and crystalline oxides' values were calculated beforehand in the DFT code, with the same PAW files. A threshold shift is the vacuum step of a blank, which is the same stack with a layer of HfO₂, less this stack's.", "check_against_measurements": "This method missed its check: for six elements, differences between mean shifts were 0.32 V off, where 0.25 was allowed and predicting no change gives 0.44. That supports a large change's direction, and not its size. The other quantities are unchecked. No measured shift was compared for Ga. No measured shift was compared for Lu.", "limits": "There is no silicon channel, gate metal or fixed charge, and the layer was put at the interface by hand. The potentials have no explicit long-range electrostatics. PET-MAD's energies favour large dipoles more than r²SCAN's do, so it probably exaggerates differences between layers. The slab's free faces can set its gap. The melt's height is fixed by an assumed volume for each oxide, which the added thickness mostly repeats.", "note": "This is one small glass. Its step scatters from glass to glass by 0.6 to 1.2 V, depending on the layer, so only the mean of many is a prediction. A state's shares are as the DFT code divides it among the atoms, and another division would give other shares.", "zero_of_the_shifts": "The blank only adds HfO₂ to HfO₂, which should shift nothing, yet its vacuum step lies 0.26 ± 0.05 V from that of the stack with no layer, for an unknown cause. So the zero of these shifts is unsure by about that much, and those from the blank were mostly more negative than the measured ones.", "threshold_shift_of_all_cells_V": {"mean": 0.022, "standard_error": 0.071, "cells": 127, "mean_from_the_stack_with_no_layer": 0.288}, "r2SCAN": {"vacuum_step_hafnia_less_silica_eV": -1.021, "slab_gap_eV": 4.117, "highest_filled_state_shares": {"O": 0.95, "Si": 0.0, "Hf": 0.05, "Ga": 0.0, "Lu": 0.0}, "lowest_empty_state_shares": {"O": 0.58, "Si": 0.01, "Hf": 0.22, "Ga": 0.15, "Lu": 0.04}, "threshold_shift_V": -0.361, "largest_force_left_eV_per_angstrom": 0.118, "dopants": {"Ga": {"effective_coordination_number": 3.77, "oxygen_bond_angstrom": 1.855, "share_of_its_oxygens_on_Si": 0.0, "share_of_its_oxygens_on_Hf": 0.71}, "Lu": {"effective_coordination_number": 5.25, "oxygen_bond_angstrom": 2.191, "share_of_its_oxygens_on_Si": 0.4, "share_of_its_oxygens_on_Hf": 0.55}}, "Si_O_Si_bridges": 43, "oxygens_on_one_Si": 10, "O_O_bonds": 0}, "structure_from_the_learned_potentials": {"cell_angstrom": [10.5, 10.5, 29.0], "elements": "O O O O O O O O Si O Si O O O Si O Si O O Si O Si O O Si Si Si O O O Si O O O Si O Si O O O Si O O O O O O O O Si Si Si Si O Si O O O O Si O O Si O Si O Si O O O Si Si Hf O O Hf Hf O O O O Hf O O O O O Hf O Hf O O O O Hf O O Hf O Hf O Hf O O O O O O Hf O O O O Hf Hf Hf O Hf O O Hf O O O Hf O Hf O O O Hf Hf O O Hf O Hf O O O Hf O Hf O O Ga Lu Ga O O Ga O Lu Lu O O O O Lu O Ga O O O", "tags": "00101010110110110010100000011110010101010110100010100010111100111010101121212222121221211112112121121212221122221211212211212212212211211112121111111111111111111111", "positions_angstrom": [[5.346, 7.885, 5.584], [6.791, 5.822, 5.985], [7.769, 8.207, 12.134], [0.037, 2.566, 6.8], [5.324, 3.64, 11.616], [3.437, 4.273, 8.219], [9.205, 5.746, 12.767], [1.665, 0.792, 5.832], [3.834, 7.946, 11.484], [6.915, 10.317, 10.635], [1.586, 2.216, 6.594], [7.17, 4.781, 9.91], [0.239, 9.659, 10.782], [2.336, 8.826, 7.33], [7.601, 0.883, 9.624], [1.645, 3.477, 9.886], [7.77, 0.373, 6.432], [4.191, 5.452, 5.96], [7.85, 3.485, 12.104], [1.474, 7.513, 7.807], [6.794, 2.234, 9.968], [8.383, 5.905, 6.254], [7.542, 0.557, 8.028], [5.347, 9.317, 7.78], [9.937, 8.491, 6.044], [5.214, 8.133, 8.895], [2.143, 9.734, 5.969], [0.8, 4.514, 12.084], [5.169, 8.797, 12.084], [3.97, 8.191, 9.871], [10.081, 0.543, 11.333], [5.153, 6.782, 7.979], [8.458, 3.424, 8.119], [2.858, 3.133, 12.174], [2.932, 2.97, 9.034], [2.421, 8.729, 11.718], [5.375, 6.476, 6.382], [1.813, 6.496, 14.547], [8.534, 5.994, 7.879], [3.744, 6.473, 12.039], [9.028, 3.075, 6.621], [7.008, 5.386, 13.964], [9.71, 5.1, 10.077], [8.937, 9.77, 6.133], [0.348, 7.107, 11.559], [9.098, 7.178, 5.507], [3.725, 9.862, 5.528], [1.899, 6.135, 7.027], [9.14, 1.047, 10.113], [8.52, 4.809, 8.989], [6.639, 8.846, 11.232], [2.922, 4.879, 6.788], [5.168, 9.394, 6.152], [10.449, 7.977, 7.498], [8.54, 10.48, 14.103], [0.84, 8.941, 5.265], [6.49, 7.972, 9.87], [0.663, 1.735, 11.614], [9.317, 0.378, 12.731], [1.391, 3.138, 11.431], [6.382, 10.398, 5.719], [2.355, 1.893, 7.98], [1.131, 8.308, 10.824], [3.936, 2.183, 10.01], [6.778, 3.552, 10.889], [8.192, 1.866, 5.924], [4.247, 2.403, 11.603], [2.261, 3.598, 5.996], [1.502, 7.553, 9.42], [8.988, 4.465, 5.769], [10.203, 5.636, 11.533], [7.708, 3.918, 13.662], [3.989, 2.361, 23.31], [6.677, 9.406, 17.991], [2.7, 4.114, 23.68], [5.408, 7.375, 18.554], [1.323, 4.113, 22.21], [0.201, 9.363, 21.914], [7.981, 5.856, 21.72], [7.975, 9.358, 21.719], [9.191, 6.712, 15.614], [3.986, 9.361, 23.311], [3.43, 8.953, 14.876], [5.454, 5.862, 21.912], [5.14, 7.611, 23.731], [9.932, 6.117, 19.175], [2.727, 9.361, 21.728], [6.047, 5.857, 15.769], [6.887, 2.822, 14.537], [0.47, 4.291, 18.439], [7.234, 6.57, 17.721], [7.945, 7.61, 23.672], [6.847, 4.068, 19.98], [4.823, 5.582, 18.94], [1.322, 7.614, 22.212], [9.358, 8.655, 18.258], [2.694, 0.611, 23.682], [2.631, 9.426, 19.607], [1.347, 7.853, 19.962], [3.991, 5.861, 23.308], [9.239, 0.582, 19.633], [6.574, 4.112, 22.205], [6.58, 4.181, 16.854], [10.386, 7.614, 23.735], [5.142, 4.112, 23.733], [2.697, 7.614, 23.683], [1.77, 3.755, 14.823], [1.068, 5.839, 17.249], [9.234, 9.361, 23.303], [2.731, 5.865, 21.727], [0.204, 2.363, 21.914], [5.45, 9.363, 21.915], [9.137, 3.794, 19.116], [9.236, 2.362, 23.304], [5.515, 0.694, 17.998], [8.208, 2.681, 16.062], [5.137, 0.612, 23.735], [2.78, 2.248, 19.519], [7.944, 0.614, 23.668], [10.384, 0.612, 23.732], [8.244, 7.202, 13.779], [6.637, 0.594, 20.023], [7.947, 4.114, 23.681], [7.067, 7.566, 20.057], [6.567, 0.613, 22.203], [7.978, 2.37, 21.72], [8.025, 9.518, 19.61], [0.206, 5.864, 21.919], [10.388, 4.11, 23.734], [1.628, 0.68, 20.116], [1.321, 0.613, 22.21], [9.236, 5.86, 23.306], [6.963, 10.388, 13.9], [1.547, 3.885, 20.067], [6.57, 7.613, 22.202], [2.034, 8.909, 17.593], [0.55, 7.562, 18.199], [4.324, 8.512, 19.646], [9.039, 8.996, 14.578], [2.729, 2.359, 21.728], [8.05, 5.749, 19.523], [5.451, 2.363, 21.914], [8.125, 2.161, 19.643], [1.937, 2.874, 17.814], [7.285, 1.827, 17.772], [5.647, 4.068, 18.472], [0.204, 5.218, 15.25], [3.323, 7.186, 15.338], [4.692, 0.363, 16.214], [9.09, 3.855, 14.525], [1.419, 2.473, 16.036], [8.847, 0.949, 15.385], [2.926, 5.049, 13.403], [8.114, 8.377, 16.512], [10.178, 3.344, 16.708], [6.695, 7.644, 15.06], [1.66, 0.754, 15.728], [3.626, 0.438, 18.658], [4.966, 10.299, 13.997], [4.345, 5.594, 14.834], [2.868, 10.074, 16.284], [4.613, 7.205, 16.73], [4.718, 2.557, 18.762], [4.519, 1.166, 12.514]]}, "structure_after_r2SCAN": {"cell_angstrom": [10.5, 10.5, 29.0], "elements": "O O O O O O O O Si O Si O O O Si O Si O O Si O Si O O Si Si Si O O O Si O O O Si O Si O O O Si O O O O O O O O Si Si Si Si O Si O O O O Si O O Si O Si O Si O O O Si Si Hf O O Hf Hf O O O O Hf O O O O O Hf O Hf O O O O Hf O O Hf O Hf O Hf O O O O O O Hf O O O O Hf Hf Hf O Hf O O Hf O O O Hf O Hf O O O Hf Hf O O Hf O Hf O O O Hf O Hf O O Ga Lu Ga O O Ga O Lu Lu O O O O Lu O Ga O O O", "tags": "00101010110110110010100000011110010101010110100010100010111100111010101121212222121221211112112121121212221122221211212211212212212211211112121111111111111111111111", "positions_angstrom": [[5.346, 7.885, 5.584], [6.791, 5.822, 5.985], [7.781, 8.188, 12.107], [0.037, 2.566, 6.8], [5.324, 3.625, 11.604], [3.437, 4.273, 8.219], [9.199, 5.695, 12.743], [1.665, 0.792, 5.832], [3.838, 7.913, 11.47], [6.908, 10.302, 10.624], [1.586, 2.216, 6.594], [7.169, 4.779, 9.91], [0.258, 9.65, 10.769], [2.336, 8.826, 7.33], [7.599, 0.871, 9.622], [1.649, 3.474, 9.882], [7.77, 0.373, 6.432], [4.191, 5.452, 5.96], [7.857, 3.454, 12.081], [1.474, 7.513, 7.807], [6.788, 2.222, 9.955], [8.383, 5.905, 6.254], [7.542, 0.557, 8.028], [5.347, 9.317, 7.78], [9.937, 8.491, 6.044], [5.214, 8.133, 8.895], [2.143, 9.734, 5.969], [0.816, 4.5, 12.072], [5.173, 8.765, 12.072], [3.969, 8.196, 9.866], [10.089, 0.526, 11.316], [5.153, 6.782, 7.979], [8.458, 3.424, 8.119], [2.866, 3.093, 12.152], [2.932, 2.97, 9.034], [2.427, 8.688, 11.72], [5.375, 6.476, 6.382], [1.834, 6.441, 14.512], [8.534, 5.994, 7.879], [3.761, 6.43, 12.001], [9.028, 3.075, 6.621], [7.025, 5.345, 13.949], [9.722, 5.077, 10.065], [8.937, 9.77, 6.133], [0.33, 7.094, 11.547], [9.098, 7.178, 5.507], [3.725, 9.862, 5.528], [1.899, 6.135, 7.027], [9.139, 1.027, 10.106], [8.52, 4.809, 8.989], [6.643, 8.83, 11.22], [2.922, 4.879, 6.788], [5.168, 9.394, 6.152], [10.449, 7.977, 7.498], [8.547, 10.444, 14.068], [0.84, 8.941, 5.265], [6.493, 7.957, 9.859], [0.666, 1.723, 11.593], [9.334, 0.365, 12.716], [1.396, 3.12, 11.42], [6.382, 10.398, 5.719], [2.355, 1.893, 7.98], [1.133, 8.289, 10.824], [3.941, 2.168, 9.99], [6.779, 3.537, 10.876], [8.192, 1.866, 5.924], [4.259, 2.38, 11.576], [2.261, 3.598, 5.996], [1.508, 7.54, 9.419], [8.988, 4.465, 5.769], [10.211, 5.614, 11.522], [7.727, 3.881, 13.641], [4.018, 2.275, 23.268], [6.714, 9.338, 17.95], [2.729, 4.028, 23.638], [5.448, 7.331, 18.517], [1.352, 4.027, 22.168], [0.23, 9.277, 21.871], [8.01, 5.77, 21.677], [8.004, 9.272, 21.676], [9.221, 6.672, 15.565], [4.014, 9.275, 23.268], [3.433, 8.888, 14.853], [5.483, 5.776, 21.87], [5.169, 7.525, 23.689], [9.937, 6.036, 19.134], [2.756, 9.275, 21.685], [6.076, 5.816, 15.755], [6.896, 2.785, 14.511], [0.478, 4.212, 18.402], [7.256, 6.521, 17.66], [7.974, 7.524, 23.629], [6.852, 3.991, 19.939], [4.863, 5.54, 18.913], [1.352, 7.528, 22.169], [9.393, 8.58, 18.236], [2.724, 0.525, 23.639], [2.651, 9.356, 19.564], [1.377, 7.768, 19.925], [4.02, 5.775, 23.266], [9.242, 0.521, 19.593], [6.603, 4.027, 22.163], [6.602, 4.127, 16.838], [10.415, 7.528, 23.693], [5.17, 4.026, 23.69], [2.726, 7.528, 23.641], [1.792, 3.685, 14.787], [1.092, 5.759, 17.222], [9.263, 9.275, 23.26], [2.76, 5.779, 21.684], [0.232, 2.278, 21.872], [5.479, 9.277, 21.873], [9.146, 3.718, 19.085], [9.265, 2.276, 23.261], [5.524, 0.609, 17.983], [8.204, 2.627, 16.037], [5.166, 0.526, 23.692], [2.78, 2.172, 19.48], [7.973, 0.528, 23.625], [10.413, 0.526, 23.689], [8.248, 7.164, 13.744], [6.651, 0.509, 19.986], [7.976, 4.029, 23.638], [7.087, 7.489, 20.017], [6.596, 0.527, 22.16], [8.007, 2.284, 21.677], [8.056, 9.441, 19.573], [0.235, 5.778, 21.876], [10.417, 4.025, 23.691], [1.643, 0.592, 20.077], [1.35, 0.527, 22.167], [9.264, 5.774, 23.263], [6.973, 10.363, 13.844], [1.548, 3.8, 20.026], [6.599, 7.527, 22.159], [2.046, 8.828, 17.554], [0.577, 7.475, 18.178], [4.384, 8.518, 19.576], [9.048, 8.957, 14.525], [2.758, 2.273, 21.686], [8.06, 5.667, 19.477], [5.48, 2.277, 21.872], [8.123, 2.09, 19.599], [1.941, 2.798, 17.776], [7.271, 1.764, 17.734], [5.643, 4.001, 18.444], [0.224, 5.169, 15.222], [3.33, 7.13, 15.332], [4.72, 0.285, 16.186], [9.103, 3.804, 14.503], [1.419, 2.406, 16.001], [8.84, 0.888, 15.371], [2.963, 4.992, 13.39], [8.157, 8.347, 16.472], [10.186, 3.279, 16.672], [6.716, 7.605, 15.041], [1.685, 0.687, 15.698], [3.611, 0.38, 18.596], [4.968, 10.254, 13.961], [4.372, 5.552, 14.82], [2.886, 10.008, 16.261], [4.633, 7.169, 16.706], [4.726, 2.486, 18.748], [4.545, 1.138, 12.474]]}, "run_times": ["melt and quench of 2 cells with the learned potential PET-MAD, 64 runs (164 atoms): 2,019 to 6,539 s each on 4 vCPUs (AMD EPYC, Intel Xeon).", "r²SCAN relaxation, 128 runs (164 atoms): 152 to 1,283 s each on 16 vCPUs (AMD EPYC, Intel Xeon).", "HSE06 single point, 3 runs (164 atoms): 629 to 732 s each on 16 vCPUs (AMD EPYC)."]}